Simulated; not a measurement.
{"subject": "Segregation of C as an interstitial to the coincidence interface of Al3Sc(111) with O-terminated α-quartz SiO2(0001)", "series": ["Guests as interstitials at the coincidence interface of Al3Sc(111) with O-terminated α-quartz SiO2(0001), in which the guest changes", "C as an interstitial at the interfaces of Al3Sc (L12), in which the other material or the faces that meet changes"], "method": "Plane-wave PAW r²SCAN, at a cutoff of 540 eV, with no spin–orbit coupling, zero-point energy or entropy. The periodic cell has 148 sites and one guest for every 0.87 nm² of the interface, 10.0 Å from its images. Its size is fixed, and its second interface, whose atoms are held, is 15.5 Å away across the Al3Sc. The learned potential PET-MAD proposed forms at the interface from 66 starts. r²SCAN relaxed 6 of those forms, mostly the likeliest to be lowest. The perfect crystal, in a cell of 108 sites, was searched likewise. Throughout, the perfect crystal included, the guest is an added atom. It may prefer another sort of site, which isn't compared here. A guest beside a vacancy wasn't tried, and a large one may lie lower there. Nor was it tried on the sites of the SiO2 or inside that, where it may lie lower. Relaxations ran to 0.015 eV/Å, looser than the program's default, on 4 k-points with a Gaussian smearing of 0.25 eV. Each energy is a single point on 27 k-points, at a smearing of 0.15 eV, with a search for lower electronic states, extrapolated to no smearing. In those the program solves a few k-points and interpolates to the rest, which isn't its default, and the search's trials take a coarser mesh. The other cells' meshes are about as dense. The other methods are such single points on r²SCAN's lowest structures, scaled to their own volume of Al3Sc: PBEsol (510 eV, lengths × 0.9961) and RPBE (510 eV, lengths × 1.0128). Neighbours are an element's atoms up to 1.25 times as far as its nearest. A Bader charge is left out where the program warned that the basins are ill-defined. A segregation energy is a form's energy less that of the guest's lowest form in the perfect crystal, so a negative one means that the interface binds it. Whether the guest would dissolve or precipitate isn't tested.", "known_errors": "In our tests on 6 cases at interfaces, twice the area moved the lowest segregation energy by 0.04 eV on average (8% of the mean size, and at most 0.11 eV), and the change in the work of separation by 0.07 eV on average (8% of the mean size, and at most 0.18 eV). Harder searches on other potentials found a form over 0.05 eV lower, in the bulk or at the interface, in none of 20 random cases, and on the faces in 4 of 20. None of those tests had a compound wire or SiO2. An added guest in a conducting compound has many forms. ", "lab_check": "Too few measurements could be compared to pass or fail our segregation energies at interfaces. Against the only one, a loosely measured enthalpy at Al's interface with Al₂O₃, r²SCAN bound the guest too weakly, by 57% of the measured size.", "clean_interface": {"method": "r²SCAN", "surface_cells_of_wire_and_partner": [3, 4], "angle_between_their_shortest_lattice_vectors_deg": 30.0, "wire_strain_percent": 0, "partner_principal_strains_percent": [1.7, 1.7], "wire_thickness_A": 15.5, "partner_thickness_A": 10.6, "wire_atoms_in_a_full_layer": 12, "wire_atoms_added_at_the_interface": 8, "wires_outer_layers": [{"atoms": 8, "spacing_from_the_partners_first_layer_A": 1.27}], "pairs_across_the_interface": {"Al-O": {"shortest_A": 1.75, "within_2.24_A": {"pairs_per_nm2": 10.4, "mean_A": 1.86}}, "Al-Si": {"shortest_A": 2.98}, "Sc-O": {"shortest_A": 2.05, "within_2.83_A": {"pairs_per_nm2": 6.9, "mean_A": 2.21}}, "Sc-Si": {"shortest_A": 3.06, "within_3.37_A": {"pairs_per_nm2": 2.3, "mean_A": 3.07}}}, "parted_face": "The faces keep the interface's own arrangement or number of atoms, so they aren't both perfect.", "work_of_parting_one_layer_within_the_wire_J_m2": 2.08, "bonds_that_the_partners_bare_face_formed_A": {"O-O": [1.46, 1.61, 1.62]}, "partner": "Every layer of it has distorted, by 0.23 to 0.9 Å.", "found_by": "learned potentials' searches over translations and the number of the wire's formula units, with the lowest forms relaxed in r²SCAN. The orientation and termination were chosen, and the interface was kept sharp."}, "doubts": ["Some of these results are doubtful; see the notes after them."], "in_the_perfect_crystal": [{"form": "interstitial", "r²SCAN": {"nearest_site_of_the_clean_cell_A": 2.04, "guest_to_neighbours_A": {"Al": [2.03, 2.03, 2.03, 2.03], "Sc": [2.17, 2.17]}, "guest_Voronoi_volume_A3": 8.9, "largest_move_of_the_host_A": 0.13, "guest_Bader_charge_e": -3.26}}], "at_the_interface": [{"form": "near a site of Al, whose atom it has pushed into a hole, 1.4 Å from the plane", "such_places_per_nm2": 1.15, "r²SCAN": {"site_without_the_guest": {"neighbours": "1 O at a mean 1.84 Å", "Voronoi_volume_A3": 17.3}, "guest_off_that_site_A": 0.69, "guest_to_neighbours_A": {"Al": [1.99, 2.02, 2.15, 2.3], "Sc": [2.25, 2.47]}, "guest_Voronoi_volume_A3": 11.4, "largest_move_of_the_host_but_for_the_pushed_atom_A": 2.24, "segregation_energy_eV": -1.42}}, {"form": "interstitial, 1.6 Å from the plane", "such_places_per_nm2": 1.15, "r²SCAN": {"nearest_site_of_the_clean_cell_A": 1.79, "guest_to_neighbours_A": {"Al": [2.04, 2.15], "Sc": [2.14, 2.2, 2.33]}, "guest_Voronoi_volume_A3": 13.3, "largest_move_of_the_host_A": 0.61, "segregation_energy_eV": -1.27}}, {"form": "interstitial, 1.9 Å from the plane", "such_places_per_nm2": 1.15, "r²SCAN": {"nearest_site_of_the_clean_cell_A": 1.78, "guest_to_neighbours_A": {"Al": [1.95, 1.95, 2.06], "Sc": [2.15, 2.24]}, "guest_Voronoi_volume_A3": 11.7, "largest_move_of_the_host_A": 0.33, "segregation_energy_eV": -1.27}}, {"form": "interstitial, 1.5 Å from the plane", "such_places_per_nm2": 1.15, "r²SCAN": {"nearest_site_of_the_clean_cell_A": 2.14, "guest_to_neighbours_A": {"Al": [2.0, 2.01, 2.11, 2.18], "Sc": [2.33]}, "guest_Voronoi_volume_A3": 13.2, "largest_move_of_the_host_A": 0.35, "guest_Bader_charge_e": -3.12, "segregation_energy_eV": -1.13}}, {"form": "interstitial, 1.1 Å from the plane", "such_places_per_nm2": 1.15, "r²SCAN": {"nearest_site_of_the_clean_cell_A": 2.05, "guest_to_neighbours_A": {"Al": [2.0, 2.05, 2.15, 2.16], "Sc": [2.65]}, "guest_Voronoi_volume_A3": 12.6, "largest_move_of_the_host_A": 0.67, "segregation_energy_eV": -0.9}}, {"form": "interstitial, 1.6 Å from the plane", "such_places_per_nm2": 1.15, "r²SCAN": {"nearest_site_of_the_clean_cell_A": 1.56, "guest_to_neighbours_A": {"Al": [1.96, 1.98, 2.05, 2.12], "Sc": [2.4]}, "guest_Voronoi_volume_A3": 13.0, "largest_move_of_the_host_A": 0.44, "segregation_energy_eV": -0.74}}], "lowest_form": {"segregation_energy_eV": {"r²SCAN": -1.42, "PBEsol": -1.26, "RPBE": -1.24}, "agreement": "The methods agree on the sign. In r²SCAN, PBEsol and RPBE the interface binds the guest. They span 0.18 eV, or 13% of the largest."}, "cohesion": {"method": "The cell is parted between its two materials by 13 Å of vacuum, with a dipole correction, and relaxed. The change in the work of separation is the guest's energy on the faces less that in its lowest form at the interface (Rice and Wang's measure), so a positive one strengthens it and a negative one embrittles it. This is ideal brittle parting, with no plasticity, and it matters only as far as the guest gathers there. r²SCAN relaxed 4 of the potential's forms on the faces. The two materials stay joined at the cell's second interface.", "lab_check": "This sort missed its lab check, of the sign of a guest's effect on adhesion. With the guest in the lowest form that counted on either face, r²SCAN (in some cases r²SCAN+rVV10) had the right sign in 12 of 13 cases where it lowers a measured adhesion, and in 6 of 11 where it raises one (3 of 11 before we found values on oxides' faces unsound, and stopped counting them). With the guest kept on the wire's face those were 9 of 13 and 9 of 11. Most of the measurements are loose, and a bare face can be far more reactive than a real one.", "doubts": ["The bare oxygen-rich face is far more reactive than a real one, and the lowest way of pairing its oxygens wasn't searched for.", "Some of these results are doubtful; see the notes after them."], "with_the_guest_on_the_face_of_the_wire": {"form": "added, 0.9 Å beneath the outermost plane of the face of Al3Sc", "r²SCAN": {"guest_to_neighbours_A": {"Al": [2.06, 2.08, 2.45], "Sc": [2.08, 2.22, 2.38]}, "guest_Voronoi_volume_A3": 12.2, "largest_move_of_the_host_A": 0.88, "change_in_work_function_eV": -0.18, "segregation_energy_eV": -1.3}, "change_in_work_of_separation_eV_per_guest": {"r²SCAN": 0.12, "PBEsol": 0.04, "RPBE": 0.1}, "at_this_coverage": {"r²SCAN": {"J_m2": 0.02, "percent_of_the_clean_work": 0.4}}, "agreement": "In r²SCAN and RPBE it raises the work of this parting, which may not be the easiest. In PBEsol the value is within 0.05 eV of zero. They span 0.08 eV, or 67% of the largest."}, "with_the_guest_on_the_face_of_the_other_material": "No value is given. That parting may be the easier one.", "notes_on_the_results": {"doubts": ["Relaxed again without the guest, the host of the form on the Al3Sc ends in another form, 4.27 eV below the clean parted cell in r²SCAN. The guest's energies there count from that host. If it takes that form only once the guest has gone, they're too high by as much.", "In r²SCAN, PBEsol and RPBE, on the faces, the cell without the guest is magnetic, and the guest can change its moments.", "The clean Al3Sc parts more easily within itself, so this isn't where the joint would break, and its own atoms may also gain by staying on the other face.", "So its faces are metastable, and the value of a guest that disturbs them is unsure by up to about 3.8 eV.", "In this form an Al atom that the guest pushed out lies on the SiO2, as it does in the host from which the form counts."]}}, "structure": {"about": "The lowest form at the interface, relaxed in r²SCAN, in Å, from the guest outwards. The interface is normal to z.", "cell": [[8.669, 5.005, 0.0], [-8.669, 5.005, 0.0], [-0.989, 0.614, 26.076]], "atoms": "C 0.00 0.00 0.00; Al -1.53 1.07 0.67; Al 0.53 -1.73 0.91; Al -0.02 1.26 -1.74; Sc 1.16 1.82 0.65; Al -1.42 -1.13 -1.41; Sc 1.45 -1.18 -1.62; O -0.67 2.31 1.79; O -0.96 -2.12 1.92; O -2.55 0.05 1.87; Si -1.86 -1.09 2.82; Al 2.88 1.31 -1.69; Al -2.99 1.34 -1.49; O 1.75 -2.36 2.13; O 1.50 0.48 3.48; O 2.81 2.03 1.86; Al -0.01 -3.71 -1.44; Al 3.17 -2.37 0.53; O -0.95 -0.35 3.90; Al -4.04 -0.11 0.71; Sc -1.79 -3.66 0.79; Sc -1.50 0.45 -3.97; Al 1.41 0.45 -4.02; Al 1.43 3.78 -1.53; Sc -1.45 3.79 -1.58; Al -0.06 -2.05 -3.93; Si 2.99 1.06 3.18; Si -1.47 3.43 2.68; Si 0.42 0.12 4.62; Al 4.13 2.18 0.53; Al 4.35 -1.17 -1.66; Sc -4.32 -1.23 -1.75; Al 4.71 -0.43 1.24; O 4.05 -0.07 2.87; Al -0.06 2.98 -4.00; O -3.00 -1.99 3.51; O -2.65 2.65 3.44; Al 2.86 -2.03 -4.02; Al -2.90 -2.05 -4.04; O -5.15 1.03 1.59; O 0.09 1.44 5.48; Al 2.81 2.96 -4.01; O 0.94 -1.09 5.54; O -0.62 4.29 3.76; Al -2.92 2.98 -3.98; Sc 4.29 0.48 -4.07; O 3.43 2.02 4.42; Al -4.37 0.47 -4.03; Al 5.74 1.26 -1.74; Al -5.76 1.27 -1.73; Al -0.02 -0.38 -6.34; Si -3.69 2.40 4.64; O -3.08 1.19 5.53; O 0.27 -3.65 5.35; Si -3.75 -2.52 4.84; O 6.53 -0.51 1.63; O -5.14 1.98 4.07; Al -1.47 2.14 -6.35; Sc 1.41 2.14 -6.36; Si 0.74 -2.47 6.37; Si -6.08 1.47 2.88; O 1.07 3.89 5.72; Si 0.79 2.49 6.50; Al -2.92 -0.36 -6.37; Al 2.87 -0.36 -6.39; Al 1.42 -2.87 -6.35; Sc -1.47 -2.87 -6.35; O -3.80 -1.34 5.91; O 4.75 -1.29 5.52; Si -3.36 0.04 6.62; O 2.18 1.89 6.99; O -6.94 0.24 3.47; O -2.04 -0.23 7.51; O -0.38 -2.26 7.52; Al -0.02 4.64 -6.36; O 2.17 -2.80 7.03; O 5.71 1.21 5.43; Al 4.31 2.15 -6.39; Sc -4.36 2.14 -6.37; O -0.20 2.69 7.77; Al 7.19 0.46 -3.99; Sc -7.27 0.47 -3.96; Si 5.35 -0.06 6.36; Al 5.76 -0.37 -6.36; O 4.27 0.33 7.48; Al -5.82 -0.36 -6.37; Si -1.26 -1.28 8.47; Si 3.08 1.19 8.13; Al -0.03 1.31 -8.68; O -4.59 0.47 7.54; Al -1.47 -1.21 -8.67; Sc 1.42 -1.18 -8.73; Si -1.32 3.72 8.32; O 2.16 0.16 8.96; Si -8.07 -0.05 4.60; Al -2.94 1.31 -8.72; Al 2.86 1.32 -8.75; Al -0.02 -3.72 -8.71; O -0.33 -0.40 9.48; Al 1.42 3.82 -8.74; O 6.73 -0.55 7.03; O -2.35 -2.18 9.28; Al 4.30 -1.20 -8.75; Sc -4.36 -1.19 -8.74; O -2.48 2.94 9.14; Al 2.85 -3.70 -8.75; O 3.71 2.38 9.01; Si -5.74 1.36 8.20; Si 1.07 0.04 10.14; O -0.69 4.82 9.27; Al 5.74 1.29 -8.72; O -5.07 2.37 9.27; Si -3.82 -2.01 9.96; O 0.36 -3.08 10.45; Sc -1.50 0.43 -10.96; O -4.07 -0.49 10.35; Si -3.79 2.94 10.08; Al -0.03 -2.00 -10.99; O -6.83 0.39 8.86; O 1.16 1.36 11.08; Al 1.39 0.50 -11.13; Sc 7.19 -1.22 -8.71; Al 0.01 2.96 -11.04; O 1.58 -1.02 11.36; Al -2.92 -2.06 -11.03; Al 2.86 -2.03 -11.11; O 4.40 -0.70 10.82; Al 2.84 3.00 -11.10; Al -4.33 0.52 -11.12; Sc 4.32 0.41 -11.17; Sc 1.42 -4.48 -11.21; O -3.61 1.99 11.44; Al 0.36 -2.40 12.10; O 4.71 2.12 11.39; Al -3.95 0.21 12.02; Al 5.82 -2.04 -11.18; Si -8.03 0.45 9.94; Sc 0.46 2.82 12.47; Al 1.77 0.38 12.68; Al -1.15 0.17 12.80; Al 7.20 0.48 -10.97; Sc 3.27 -2.14 12.55; Al 4.81 0.36 12.24; Sc -2.40 -2.27 12.83; Al -2.33 2.65 12.77; O -7.63 -0.53 11.19; Al 3.45 2.87 12.82; Al -6.61 0.24 12.60; Al 7.36 0.17 12.81"}, "notes_on_the_results": {"doubts": ["A form that counts at the interface moves three or more of the host's atoms by over 0.6 Å in this narrow cell, so its energy may depend on the coverage. "]}, "run_times": ["relaxations with the learned potential PET-MAD, which propose the guest's sites, 3 runs (108 to 148 atoms): 180 to 1,806 s each on 16 vCPUs (AMD EPYC).", "r²SCAN relaxation, 12 runs (108 to 149 atoms): 58 to 462 s each on 8 vCPUs (AMD EPYC, Intel Xeon).", "r²SCAN single point, with a search for lower electronic states, in the DFT code, 2 runs (108 to 109 atoms): 312 to 401 s each on 8 vCPUs (AMD EPYC).", "PBEsol stresses of the perfect crystal, for its lattice, in the DFT code (4 atoms): 5 s on 16 vCPUs (AMD EPYC).", "PBEsol single point, with a search for lower electronic states, in the DFT code, 2 runs (108 to 109 atoms): 146 to 147 s each on 8 vCPUs (AMD EPYC).", "RPBE stresses of the perfect crystal, for its lattice, in the DFT code (4 atoms): 5 s on 16 vCPUs (AMD EPYC).", "RPBE single point, with a search for lower electronic states, in the DFT code, 2 runs (108 to 109 atoms): 171 to 188 s each on 8 vCPUs (AMD EPYC).", "r²SCAN single point, with a search for lower electronic states, in the DFT code, 7 runs (148 to 149 atoms): 32 to 112 s each on one H200.", "r²SCAN single point, with a search for lower electronic states, in the DFT code, 6 runs (149 atoms): 393 to 496 s each on 16 vCPUs (AMD EPYC, Intel Xeon).", "PBEsol single point, with a search for lower electronic states, in the DFT code (149 atoms): 241 s on 16 vCPUs (AMD EPYC).", "PBEsol single point, with a search for lower electronic states, in the DFT code, 6 runs (148 to 149 atoms): 16 to 48 s each on one H200.", "RPBE single point, with a search for lower electronic states, in the DFT code (149 atoms): 247 s on 16 vCPUs (AMD EPYC).", "RPBE single point, with a search for lower electronic states, in the DFT code, 6 runs (148 to 149 atoms): 18 to 50 s each on one H200.", "r²SCAN relaxation, 6 runs (148 to 149 atoms): 23 to 73 s each on one H200.", "r²SCAN relaxation, 4 runs (148 atoms): 909 to 2,545 s each on 16 vCPUs (AMD EPYC)."]}